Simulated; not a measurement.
{"formula": "Zr12TiIn3", "space_group": "P4/mmm", "property": "optical response and colour of a metal", "method": {"name": "r²SCAN", "program": "dft", "known_error": "In our tests on 21 metals, its reflectance near 633 nm missed the measured one by 4 percentage points in the median, but by 19 to 28 in copper, TiN and AuAl₂, and in an earlier test by 38 in VN."}, "notes": ["The spectrum is that of independent particles, without local fields or spin–orbit coupling. The free electrons' damping isn't calculated, but taken as 0.1 eV. The transitions between bands are smeared by 0.1 eV, and their lifetimes, which would smooth peaks and dips, are left out.", "A reflectance is a flat surface's at normal incidence, and the colour is that of its mirror reflection in daylight. They and ε are means over polarisations. The film is free-standing and has that mean ε, and the sunlight is AM1.5G. The sphere is far smaller than the wavelength, and a value for a range is a mean over photon energy.", "The lowest plasmon is taken as the first energy at which ε₁ rises through zero with an ε₂ under 2, or under 5 if that zero is sharp. The strongest peak of energy loss can lie far higher. Over 8 eV ε₁ often grazes zero, so the plasmon can be many eV wide, and another zero could have counted. Its energy hasn't been tested against measurement."], "structure": {"cell": {"a": 4.46, "c": 17.895}, "sites": [["Zr", "1a", 0, 0, 0], ["Zr", "1b", 0, 0, 0.5], ["Zr", "2g", 0, 0, 0.2519], ["Zr", "4i", 0, 0.5, 0.1221], ["Zr", "4i", 0, 0.5, 0.3752], ["Ti", "1c", 0.5, 0.5, 0], ["In", "1d", 0.5, 0.5, 0.5], ["In", "2h", 0.5, 0.5, 0.2494]], "relaxed_in": "r²SCAN", "starting_structure": "a calculated one from the Alexandria database"}, "values": {"unscreened_plasma_energy_of_free_electrons_eV": 2.67, "least_unscreened_plasma_energy_over_polarisations_eV": 2.38, "polarisation_of_plasmon_and_onset": "across c", "lowest_plasmon_eV": 15.92, "interband_onset_eV": null, "reflectance_percent": {"450 nm": 55, "550 nm": 57, "633 nm": 59, "650 nm": 60}, "permittivity_at_633_nm": {"ε1": -4.6, "ε2": 22}, "interband_ε2": {"0.5 eV": 85, "0.75 eV": 68, "1 eV": 50, "1.25 eV": 42, "1.5 eV": 30, "2 eV": 22, "3 eV": 14, "5 eV": 6.2}, "plasmonic_quality_−ε1/ε2_at_633_nm": 0.2, "colour_CIELAB": {"L*": 80, "a*": 1, "b*": 3, "C*": 3}, "sunlight_absorbed_by_an_opaque_piece_percent": 38, "daylight_through_a_10_nm_film_percent": 22, "width_of_hyperbolic_range_eV": 0.0, "absorption_of_a_small_sphere_in_water_um2_per_um3": {"400 to 700 nm": 15, "700 to 1350 nm": 4.2}, "mean_interband_ε2_from_800_to_2500_nm": 53}, "ground_state": {"method": "r²SCAN", "program": "dft", "energy_above_hull_meV_per_atom": 24, "magnetic_order": "none"}, "notes_on_the_results": {"notes": ["The free electrons' plasma energy is 2.67 eV (2.8 across c and 2.4 along c). The plasmon is given for light polarised across c, where the crystal conducts best. That polarisation's ε₁ first rises through zero at 0.52 eV, but with an ε₂ of 90 that is too damped to count as a plasmon. The lowest zero that is sharp, or has little loss, is the plasmon at 15.92 eV.", "Up to 8 eV, the mean ε₂ of the transitions between bands has a local peak of 8.3 at 6.9 eV. For light polarised across c, the ε₂ of the transitions between bands is already over 1 at 0.3 eV, the lowest energy that is looked at, so no onset is given. A clear window, in which it stays under 1 just above the plasmon, is looked for only where the plasmon lies under 5 eV.", "At 633 nm, depending on the polarisation, it reflects 61% across c and 56% along c, a contrast of 5 points.", "The absorption of a small sphere of it in water has no strong, clear peak between 0.5 and 5 eV, but rises to 85 μm² per μm³ by 5 eV. The sphere's plasmon needs ε₁ near −3.5 and a small ε₂.", "From 0.52 eV to 0.66 eV, ε₁ is negative for one polarisation and positive for another, and that is the widest of several such stretches. But to count as hyperbolic it has to be larger in size than ε₂ in both, and no such range is 0.05 eV wide. Within that stretch it comes nearest at 0.60 eV, where ε is 1.8 + 84i across c and −4.1 + 76i along c."]}, "run_times": {"this_property": ["r²SCAN single point with independent-particle optics (16 atoms, 196 k-points, 98-point k-mesh for the optics, 266 bands, k·p interpolation between the k-points): 3.6 min on 4 vCPUs (Intel Xeon)."]}}